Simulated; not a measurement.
{"formula": "SrZnPF", "space_group": "P4/nmm", "property": "point defect", "of": {"defect": "O on P's site"}, "method": {"name": "HSE06 supercell at one k-point, with the atoms held where r²SCAN left them after a search in PBEsol, and corrected for its size", "program": "VASP 6.6.1, with our DFT code for the band gap and the permittivities, and pydefect 0.10.1 for the correction"}, "notes": ["Charges from +1 to −1 were calculated, in a supercell of 64 atoms whose images lie 11.4 Å apart. There, at one mean-value k-point, away from Γ, VASP relaxed ten defect structures with PBEsol, and then, with r²SCAN, the best at each charge that the defect held. A relaxation stops, often at its first step in the second functional, once it is predicted to gain under 4 meV more in the first or 8 meV in the second, and that gain is counted. One that runs out of steps may have up to 50 meV left. The size correction (after Kumagai and Oba) uses a static permittivity of 12.1 to 16.5 by axis.", "Only the nearest neighbours are listed, so longer bonds may be left out.", "The remaining notes are on the crystal's structure and ground state.", "The gap in r²SCAN is typically 20 to 30% too narrow, by our tests."], "caution": "Some of these results are doubtful; see the notes after them.", "structure": {"origin_choice": 2, "cell": {"a": 4.013, "c": 9.014}, "sites": [["Sr", "2c", 0.25, 0.25, 0.3412], ["Zn", "2a", 0.75, 0.25, 0], ["P", "2c", 0.25, 0.25, 0.8392], ["F", "2b", 0.75, 0.25, 0.5]], "relaxed_in": "r²SCAN", "starting_structure": "a measured one from the Crystallography Open Database"}, "values": {"host_band_gap_eV": 1.71, "stable_charges": null, "transition_levels": [{"charges": "+1/-1", "above_valence_band_eV": null, "below_conduction_band_eV": null}]}, "ground_state": {"method": "r²SCAN", "program": "our DFT code", "energy_above_hull_meV_per_atom": 0, "magnetic_order": "none"}, "notes_on_the_results": {"notes": ["VASP then ran HSE06 on two of the defect's structures and on the perfect cell, with the atoms held. Those are the states that were stable in r²SCAN or might become so, and the hybrid hasn't tested any other charge. The valence-band top is the perfect cell's highest level, moved by r²SCAN's step from its k-point to the true top, and the gap of 1.7 eV is HSE06's by our DFT code.", "As the Fermi level rises through the gap, the defect's charge seems to go from +1 to −1. (+1/−1) isn't settled: at a charge of 0, the search for a trapped electron found only one that has at most a quarter of its orbital on any one atom, and whose depth this method can't give. Whatever that state's energy, the charges +1 and −1 cross 1.34 eV above the valence-band top and 0.37 eV below the conduction-band bottom, so the donor level is at least that deep. The charge of −1 may not be stable at all, since the state at a charge of 0 may lie lower.", "Counting from the valence-band top, the study from r²SCAN's energies, in the same gap, has (+1/−1) unsettled at 1.30 eV.", "At a charge of +1, it has 4 Zn at 2.15 to 2.18 Å, where P had 4 Zn at 2.48 Å and 4 Sr at 3.27 Å (of which 4 Sr are now 3.64 to 3.67 Å away), and lies 0.6 Å off the site. At a charge of −1, it has 2 Zn at 1.97 Å and 3 Sr at 2.38 to 3.33 Å, where P had 4 Zn at 2.48 Å and 4 Sr at 3.27 Å (of which 1 Sr is now 4.29 Å away and 2 Zn are now 3.17 Å away), and lies 1.1 Å off the site."], "on_the_method": {"known_error": "Twenty donors' levels were 0.13 eV from measured ones on average, but the eight deeper than 0.1 eV were 0.3 off and the worst 1.2."}}, "run_times": {"this_property": ["Our DFT code, r²SCAN single point (8 atoms, 64 k-points): 5 s on 4 vCPUs (AMD EPYC).", "Our DFT code, HSE06 single point (8 atoms, 147 k-points): 21 s on 16 vCPUs (AMD EPYC).", "Our DFT code, r²SCAN single point with band energies (8 atoms, 128 k-points, bands at 4 k-points): 7 s on 4 vCPUs (AMD EPYC).", "Our DFT code, r²SCAN DFPT Γ-point phonons, permittivity and Born charges with their ground state (8 atoms, 144 k-points, 1,152-point k-mesh for the density and further k-points of its own for the field's response): 47 s on 16 vCPUs (AMD EPYC).", "pydefect, finite-size charge corrections, 14 runs: 2 to 4 s each on 4 vCPUs, summing to 41 s.", "Its runs, timed or not, include those on the perfect crystal, and the semilocal search for the defect's structures."]}}